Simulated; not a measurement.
{"formula": "MoOF4", "space_group": "P2_1/c", "property": "large polarons", "method": {"name": "r²SCAN+rVV10, by Fröhlich's model and Feynman's solution of it, from the band masses, the Born charges and the vibrations at Γ, with the response to a field in r²SCAN", "program": "dft", "known_error": "In our tests on six simple semiconductors and halides, the electrons' coupling lay within 20% of the value that follows from measurements in five (listed by Devreese, arXiv:cond-mat/0004497) and was half of it in CuCl (whose measured phonon we took from memory), and holes, edges of d or f bands and compounds of Pb, Bi or Po weren't tested."}, "notes": ["Masses are in electron masses, at the polar phonons' energy from each band edge, and α is the Fröhlich coupling. The model leaves out short-range forces, which can trap a carrier whatever its α.", "Here k is in the reciprocal vectors of the cell that is given.", "The remaining notes are on the crystal's structure and ground state.", "In a wide-gap oxide of Ti, V, Nb, Ta, Mo or W, the gap in r²SCAN+rVV10 is typically 0 to 15% below the measured edge of absorption, by our tests."], "values": {"electron_frohlich_coupling": null, "electron_polaron_binding_meV": null, "electron_polaron_mass_m_e": null, "hole_frohlich_coupling": null, "hole_polaron_binding_meV": null, "hole_polaron_mass_m_e": null, "mean_longitudinal_polar_phonon_meV": 49}, "structure": {"cell": {"a": 5.364, "b": 16.391, "c": 7.669, "beta": 92.29}, "sites": [["Mo", "4e", 0.2334, 0.1087, 0.0928], ["Mo", "4e", 0.241, 0.6429, 0.0108], ["O", "4e", 0.0624, 0.6399, 0.8307], ["O", "4e", 0.3853, 0.0717, 0.9277], ["F", "4e", 0.0124, 0.1613, 0.3202], ["F", "4e", 0.0889, 0.582, 0.4723], ["F", "4e", 0.1926, 0.2158, 0.0279], ["F", "4e", 0.2305, 0.5375, 0.0917], ["F", "4e", 0.2496, 0.0241, 0.2503], ["F", "4e", 0.3007, 0.753, 0.0377], ["F", "4e", 0.4505, 0.1271, 0.5757], ["F", "4e", 0.5099, 0.1506, 0.2349]], "relaxed_in": "r²SCAN+rVV10", "starting_structure": "a measured one from the Crystallography Open Database"}, "ground_state": {"method": "r²SCAN+rVV10", "program": "dft", "energy_above_hull_meV_per_atom": 0, "magnetic_order": "none"}, "notes_on_the_results": {"notes": ["ε∞ is 2.46 and ε₀ is 4.56, and 1/ε∞ − 1/ε₀, as a mean over directions, is 0.183. The longitudinal polar modes that screen most lie between 18 and 95 meV. One mean stands for them only roughly.", "Electrons, at the zone-boundary point k = (0, 0.5, 0.5): their bands are flat in some direction, so they have no mass, and the model doesn't apply.", "Holes, at a point near k = (0.3, 0, −0.25): the conductivity mass is 13, and α uses ⟨√m⟩² = 16. Summed over the polar modes, α is 13.04, and with a mean phonon of 49 meV the length √(ħ/2mω) is 2.2 Å. The polaron is bound by 1020 meV, and its mass is 7000. By direction and band, the masses run from about 6.8 to 22 or more, so one mass stands for them only roughly. The polaron's binding and mass are unsure, since so strongly coupled a carrier may well trap itself and hop, which a large polaron's model doesn't describe. None of these numbers for the holes counts as a value, since in r²SCAN+rVV10 another valley at Γ, or a flat stretch of the band, lies within 0.05 eV of their edge, and the model leaves that out.", "The remaining notes are on the crystal's structure and ground state.", "Its volume ends 8% smaller than in the measured structure from which it began. The calculation leaves out thermal and zero-point expansion."]}, "run_times": {"this_property": ["r²SCAN+rVV10 finite-difference Γ-point phonons with their ground state (48 atoms, 18 k-points): 19 min on 16 vCPUs (Intel Xeon).", "r²SCAN DFPT permittivity and Born charges with their ground state (48 atoms, 18 k-points, further k-points of its own for the field's response): 54 s on 16 vCPUs (AMD EPYC).", "r²SCAN+rVV10 single point with band energies, 7 runs (48 atoms, 18 k-points): from 8 s (bands at 5 k-points) to 2.6 min (bands at 197 k-points) on 16 vCPUs, summing to 6.5 min.", "Together these used 6.9 vCPU-hours."]}}